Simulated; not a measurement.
{"material": "amorphous Al₀.₉Zr₀.₁O₁.₃₃N₀.₁₅ on SiGe", "family": "amorphous insulators on silicon, germanium and other cubic channels", "design": {"channel": "SiGe", "host": "Al", "guest": "Zr", "share": 0.1, "nitrogen": 0.1}, "what": "one periodic stack of amorphous Al₀.₉Zr₀.₁O₁.₃₃N₀.₁₅ and SiGe(001), with two interfaces", "formula": "Al52Zr6Ge44N10O91Si44", "method": "A stack is periodic, with two abrupt interfaces on SiGe(001), and has no native oxide, interlayer, hydrogen or fixed charge. The insulator has just enough extra anions to take the electrons of the faces' cut bonds. The channel is an unstrained, ordered cell of eight atoms, and not a random alloy. The insulator was melted and quenched between the faces by the learned potential PET-MAD, with every mass set to 25 u, under restraints that keep the channel whole, its back bonds free of anions, the anions apart and the film unpolarised. Then r²SCAN relaxed it for up to about eight steps at one k-point, with the channel's inner planes held, and lined up the two sides by the potentials at their atoms. The insulator's edges are medians over 6 cells of the glass alone, which PET-MAD quenched and r²SCAN relaxed. They are from PBE0 with 1/ε∞ of exact exchange, in one snapshot of PET-MAD's zero-point and 300 K vibrations. The channel's edges are HSE06's at r²SCAN's lattice, with the valence edge raised as spin–orbit coupling raises r²SCAN's. The code is our DFT code, but for the channel's lattice and spin–orbit shift and the glass's ε∞, which are VASP's.", "check_against_measurements": {"summary": "This method failed its check, against internal photoemission from one group on 12 channels and photoemission from seven groups on silicon. Between channels, a change in the insulator's conduction edge over the channel's valence edge was 0.68 eV off (root mean square), where 0.5 was allowed and predicting no change gives 0.70. A change of insulator was 0.69 eV off for electrons, against 0.64, and 0.87 for holes, against 0.92. Without silica, both were about twice as far off as predicting no change. Against internal photoemission, the conduction edges of insulators other than silica lay 0.5 eV too low on silicon, on average, and 0.5 eV too high on germanium. Barriers for holes were 0.7 eV too high on average, and Al₂O₃'s and HfO₂'s on silicon 0.9 to 2.3 eV too high. Nine of the alloy channels weren't compared, SiGe among them. The channel's gap, which the barrier for electrons subtracts, is unchecked, as are the density, the permittivity and the bonds.", "properties": {}}, "caveats": ["The potential feels no long-range field, and it sets where the ions near the interface end up, and so the interface's dipole. Melting eight pairs again in r²SCAN moved their mean barriers by up to 0.7 eV, and the standard errors leave that out.", "A stack has a gap if r²SCAN gives it over 0.3 eV at its one k-point. The others are averaged in, and the mean is unsound if they are the majority.", "By our own rule, a cell is partly crystallised if its cations' strongest Bragg peak is over half a perfect crystal's. Glassy ones have 0.15 to 0.4 of it, and some lie between.", "The hybrid's gaps of these glasses can miss those of real films by about 2 eV either way. Silica's is 9.9 eV against a measured 8.9 (Afanas'ev and Stesmans, 2000)."], "this_stack": {"electron_barrier_ev": 2.743, "hole_barrier_ev": 2.913, "r2scan_gap_at_one_k_point_ev": 0.806}, "mean_of_all_stacks": {"electron_barrier_ev": 2.178, "hole_barrier_ev": 3.475, "percent_with_a_gap": 100.0}, "partly_crystallised": false, "strongest_bragg_peak_of_the_cations": 0.165, "mean_atom_of_the_channel_faces": {"bonds_to_insulator_anions": 2.0, "bonds_to_insulator_cations": 0.188, "bonds_along_the_face": 0.0, "share_with_under_four_bonds": 0.0}, "largest_force_left_ev_angstrom": 0.116, "quench_ps": 13.8, "structure_from_learned_potential": {"lattice_angstrom": [[11.106, 0.0, 0.0], [0.0, 11.106, 0.0], [0.0, 0.0, 30.696]], "sites_fractional": [["Si", 0.0167, 0.0295, 0.4654], ["Ge", 0.232, 0.2161, 0.4552], ["Si", 0.0252, 0.5192, 0.4501], ["Ge", 0.2326, 0.7291, 0.4507], ["Si", 0.5385, 0.0167, 0.4592], ["Ge", 0.7425, 0.2346, 0.4473], ["Si", 0.5024, 0.5111, 0.4459], ["Ge", 0.7301, 0.734, 0.4554], ["Si", 0.1273, 0.3701, 0.4093], ["Ge", 0.387, 0.1139, 0.4114], ["Si", 0.1113, 0.8818, 0.4143], ["Ge", 0.3753, 0.6292, 0.4024], ["Si", 0.6183, 0.3735, 0.4054], ["Ge", 0.8937, 0.1226, 0.4083], ["Si", 0.6219, 0.8768, 0.4091], ["Ge", 0.8784, 0.6261, 0.4085], ["Si", 0.0061, 0.2519, 0.3621], ["Ge", 0.2461, 0.9971, 0.3657], ["Si", 0.0024, 0.7546, 0.3641], ["Ge", 0.2463, 0.497, 0.3615], ["Si", 0.4984, 0.2453, 0.3625], ["Ge", 0.7525, 0.0008, 0.364], ["Si", 0.5048, 0.7545, 0.3614], ["Ge", 0.7479, 0.5002, 0.3625], ["Si", 0.1223, 0.125, 0.3166], ["Ge", 0.3778, 0.375, 0.3166], ["Si", 0.1223, 0.625, 0.3166], ["Ge", 0.3778, 0.875, 0.3166], ["Si", 0.6223, 0.125, 0.3166], ["Ge", 0.8778, 0.375, 0.3166], ["Si", 0.6223, 0.625, 0.3166], ["Ge", 0.8778, 0.875, 0.3166], ["Si", 0.0027, 0.0, 0.2714], ["Ge", 0.2472, 0.25, 0.2714], ["Si", 0.0027, 0.5, 0.2714], ["Ge", 0.2472, 0.75, 0.2714], ["Si", 0.5027, 0.0, 0.2714], ["Ge", 0.7472, 0.25, 0.2714], ["Si", 0.5027, 0.5, 0.2714], ["Ge", 0.7472, 0.75, 0.2714], ["Si", 0.1223, 0.375, 0.2261], ["Ge", 0.3778, 0.125, 0.2261], ["Si", 0.1223, 0.875, 0.2261], ["Ge", 0.3778, 0.625, 0.2261], ["Si", 0.6223, 0.375, 0.2261], ["Ge", 0.8778, 0.125, 0.2261], ["Si", 0.6223, 0.875, 0.2261], ["Ge", 0.8778, 0.625, 0.2261], ["Si", 0.0027, 0.25, 0.1809], ["Ge", 0.2472, 0.0, 0.1809], ["Si", 0.0027, 0.75, 0.1809], ["Ge", 0.2472, 0.5, 0.1809], ["Si", 0.5027, 0.25, 0.1809], ["Ge", 0.7472, 0.0, 0.1809], ["Si", 0.5027, 0.75, 0.1809], ["Ge", 0.7472, 0.5, 0.1809], ["Si", 0.1223, 0.125, 0.1357], ["Ge", 0.3778, 0.375, 0.1357], ["Si", 0.1223, 0.625, 0.1357], ["Ge", 0.3778, 0.875, 0.1357], ["Si", 0.6223, 0.125, 0.1357], ["Ge", 0.8778, 0.375, 0.1357], ["Si", 0.6223, 0.625, 0.1357], ["Ge", 0.8778, 0.875, 0.1357], ["Si", 0.0047, 0.003, 0.0882], ["Ge", 0.2471, 0.2473, 0.0873], ["Si", 0.0024, 0.4986, 0.0908], ["Ge", 0.2441, 0.7509, 0.0923], ["Si", 0.5077, 0.0007, 0.0923], ["Ge", 0.7492, 0.2491, 0.0914], ["Si", 0.5043, 0.4997, 0.0904], ["Ge", 0.7479, 0.7506, 0.0892], ["Si", 0.1105, 0.3716, 0.0433], ["Ge", 0.4021, 0.1303, 0.0452], ["Si", 0.127, 0.8731, 0.0443], ["Ge", 0.3722, 0.6237, 0.0497], ["Si", 0.6299, 0.3764, 0.0461], ["Ge", 0.8792, 0.1328, 0.0444], ["Si", 0.6247, 0.8821, 0.0457], ["Ge", 0.8886, 0.6317, 0.0449], ["Si", 0.9738, 0.2694, 0.9944], ["Ge", 0.2918, 0.9765, 0.0055], ["Si", 0.0306, 0.7302, 0.9988], ["Ge", 0.2326, 0.5111, 0.0039], ["Si", 0.5397, 0.2406, 0.998], ["Ge", 0.7453, 0.0163, 0.9982], ["Si", 0.4943, 0.7526, 0.0092], ["Ge", 0.7663, 0.4931, 0.9999], ["Al", 0.8554, 0.7695, 0.5532], ["O", 0.7429, 0.723, 0.7938], ["Al", 0.0545, 0.2459, 0.7848], ["O", 0.9156, 0.6248, 0.7417], ["O", 0.2589, 0.0506, 0.958], ["Al", 0.9899, 0.4734, 0.8452], ["Zr", 0.9507, 0.7835, 0.6415], ["O", 0.644, 0.2852, 0.6224], ["N", 0.7398, 0.7403, 0.5132], ["Al", 0.0132, 0.4463, 0.6384], ["Al", 0.6718, 0.1336, 0.61], ["Al", 0.2511, 0.6644, 0.8062], ["Al", 0.4778, 0.8726, 0.9216], ["O", 0.1335, 0.6322, 0.9902], ["Al", 0.8743, 0.7534, 0.827], ["O", 0.7794, 0.0591, 0.7617], ["O", 0.2761, 0.7487, 0.6856], ["N", 0.534, 0.1556, 0.7218], ["O", 0.5752, 0.0851, 0.5676], ["O", 0.6181, 0.5122, 0.6295], ["Al", 0.685, 0.1948, 0.747], ["O", 0.9583, 0.8471, 0.7893], ["O", 0.5848, 0.8322, 0.5964], ["O", 0.4769, 0.3194, 0.9616], ["O", 0.1801, 0.4592, 0.6356], ["O", 0.1285, 0.6098, 0.4709], ["Al", 0.05, 0.1291, 0.6339], ["O", 0.6724, 0.6014, 0.7134], ["O", 0.195, 0.0844, 0.6522], ["Al", 0.3154, 0.1305, 0.6189], ["Al", 0.6901, 0.9065, 0.8832], ["Al", 0.6952, 0.3792, 0.6674], ["O", 0.2112, 0.5875, 0.561], ["Al", 0.6519, 0.7511, 0.6994], ["Zr", 0.9579, 0.01, 0.7402], ["O", 0.7973, 0.2847, 0.5019], ["Al", 0.1844, 0.1487, 0.5447], ["O", 0.5526, 0.4, 0.696], ["O", 0.1408, 0.9927, 0.7447], ["Al", 0.7192, 0.0729, 0.8183], ["Al", 0.1328, 0.0925, 0.9289], ["O", 0.3532, 0.7705, 0.5896], ["Al", 0.7669, 0.5949, 0.7584], ["O", 0.3005, 0.0498, 0.5661], ["O", 0.8214, 0.9653, 0.952], ["O", 0.9945, 0.1157, 0.8104], ["O", 0.77, 0.2762, 0.7055], ["O", 0.5863, 0.9846, 0.9222], ["Al", 0.3493, 0.2139, 0.7741], ["O", 0.7733, 0.8189, 0.6731], ["Al", 0.7868, 0.3836, 0.9168], ["Al", 0.5264, 0.2911, 0.8429], ["Al", 0.9074, 0.0333, 0.5589], ["O", 0.1941, 0.9505, 0.8242], ["Al", 0.5843, 0.3971, 0.5825], ["N", 0.7178, 0.4848, 0.5543], ["O", 0.3901, 0.5678, 0.6366], ["O", 0.0238, 0.8248, 0.7065], ["O", 0.2192, 0.7154, 0.8579], ["Zr", 0.2182, 0.6494, 0.6316], ["O", 0.9519, 0.6223, 0.8364], ["O", 0.13, 0.6241, 0.7676], ["O", 0.7771, 0.4546, 0.7782], ["O", 0.9281, 0.9858, 0.5041], ["O", 0.7888, 0.1425, 0.5692], ["O", 0.9682, 0.4592, 0.5765], ["Al", 0.0914, 0.051, 0.8475], ["Al", 0.4527, 0.278, 0.6943], ["Al", 0.2159, 0.8635, 0.8714], ["O", 0.5783, 0.6531, 0.9856], ["Al", 0.0198, 0.7384, 0.7538], ["Al", 0.8562, 0.411, 0.5326], ["O", 0.3733, 0.9161, 0.8813], ["O", 0.8716, 0.3648, 0.9704], ["O", 0.5938, 0.4415, 0.8438], ["O", 0.8102, 0.6883, 0.6041], ["O", 0.4815, 0.9522, 0.5018], ["Al", 0.6373, 0.1329, 0.9075], ["N", 0.6475, 0.1163, 0.4733], ["O", 0.0384, 0.1859, 0.9595], ["O", 0.5684, 0.2981, 0.5338], ["O", 0.7266, 0.5211, 0.9413], ["Al", 0.5146, 0.5526, 0.6787], ["O", 0.5175, 0.6934, 0.8244], ["O", 0.4223, 0.5792, 0.7286], ["Al", 0.5968, 0.8003, 0.795], ["O", 0.478, 0.549, 0.9059], ["N", 0.0751, 0.955, 0.8991], ["Zr", 0.184, 0.9198, 0.6819], ["N", 0.8602, 0.9028, 0.5908], ["O", 0.6417, 0.1441, 0.9778], ["Zr", 0.4529, 0.9484, 0.5667], ["Al", 0.3981, 0.7457, 0.7256], ["Al", 0.9295, 0.2939, 0.6966], ["O", 0.6085, 0.599, 0.468], ["O", 0.8345, 0.8307, 0.8763], ["O", 0.6698, 0.0214, 0.6494], ["O", 0.5995, 0.7703, 0.9083], ["O", 0.3118, 0.7868, 0.7742], ["N", 0.1248, 0.1211, 0.4865], ["Al", 0.7719, 0.5397, 0.6078], ["Al", 0.3923, 0.4509, 0.7624], ["N", 0.6735, 0.2308, 0.8075], ["Al", 0.0569, 0.5703, 0.5426], ["Al", 0.7194, 0.885, 0.6222], ["O", 0.1238, 0.8267, 0.6279], ["Zr", 0.514, 0.9941, 0.6939], ["O", 0.0449, 0.0985, 0.5765], ["Al", 0.2207, 0.3087, 0.8588], ["O", 0.9963, 0.7104, 0.5471], ["Al", 0.2985, 0.3749, 0.6131], ["O", 0.528, 0.7168, 0.6651], ["O", 0.3325, 0.3246, 0.7296], ["O", 0.9692, 0.4799, 0.498], ["Al", 0.6404, 0.6127, 0.5259], ["Al", 0.6709, 0.1767, 0.5279], ["O", 0.425, 0.0157, 0.6353], ["Al", 0.4623, 0.0142, 0.8427], ["O", 0.2743, 0.4574, 0.9539], ["O", 0.0123, 0.3989, 0.7921], ["O", 0.1151, 0.416, 0.8704], ["O", 0.2958, 0.2539, 0.5085], ["O", 0.2095, 0.2519, 0.8015], ["O", 0.3778, 0.0647, 0.7956], ["O", 0.4995, 0.6327, 0.553], ["O", 0.4181, 0.4039, 0.5757], ["O", 0.6748, 0.2841, 0.9073], ["O", 0.3808, 0.2626, 0.6448], ["Al", 0.4192, 0.3433, 0.5225], ["O", 0.9687, 0.7727, 0.9554], ["O", 0.3717, 0.3428, 0.8758], ["Al", 0.4902, 0.6974, 0.6089], ["O", 0.9959, 0.1971, 0.7347], ["O", 0.4134, 0.8415, 0.9748], ["O", 0.1688, 0.1662, 0.8796], ["O", 0.8507, 0.4054, 0.8655], ["O", 0.3445, 0.9545, 0.7173], ["O", 0.7562, 0.062, 0.8751], ["O", 0.9891, 0.271, 0.6441], ["O", 0.9808, 0.0237, 0.6729], ["O", 0.4205, 0.4602, 0.485], ["O", 0.834, 0.448, 0.6489], ["Al", 0.3392, 0.6697, 0.5427], ["Al", 0.932, 0.8875, 0.9193], ["Al", 0.4804, 0.5575, 0.8453], ["O", 0.0155, 0.4262, 0.7026], ["Al", 0.3999, 0.4151, 0.9255], ["Al", 0.6013, 0.6241, 0.9301], ["O", 0.0292, 0.6177, 0.6435], ["O", 0.5089, 0.1482, 0.8696], ["O", 0.2217, 0.2489, 0.5893], ["O", 0.3458, 0.5326, 0.8102], ["Al", 0.2756, 0.9475, 0.7734], ["N", 0.5516, 0.8327, 0.7368], ["Al", 0.7346, 0.3795, 0.8231], ["N", 0.6087, 0.9385, 0.8288], ["O", 0.4468, 0.3232, 0.7948], ["O", 0.3115, 0.7585, 0.4984], ["Al", 0.0212, 0.5071, 0.7501]]}, "structure_after_r2scan": {"lattice_angstrom": [[11.106, 0.0, 0.0], [0.0, 11.106, 0.0], [0.0, 0.0, 30.696]], "sites_fractional": [["Si", 0.0132, 0.0275, 0.4639], ["Ge", 0.2276, 0.2163, 0.4536], ["Si", 0.0244, 0.517, 0.4486], ["Ge", 0.2341, 0.7274, 0.4476], ["Si", 0.5341, 0.0165, 0.4575], ["Ge", 0.7399, 0.2336, 0.4462], ["Si", 0.5029, 0.5087, 0.4439], ["Ge", 0.7282, 0.7315, 0.4538], ["Si", 0.1239, 0.3666, 0.4083], ["Ge", 0.3842, 0.1156, 0.4109], ["Si", 0.1112, 0.88, 0.4141], ["Ge", 0.3762, 0.6271, 0.4005], ["Si", 0.6188, 0.3707, 0.4044], ["Ge", 0.8911, 0.1222, 0.4078], ["Si", 0.62, 0.8743, 0.4089], ["Ge", 0.8772, 0.6249, 0.4078], ["Si", 0.0033, 0.2498, 0.361], ["Ge", 0.2448, 0.9964, 0.3649], ["Si", 0.0019, 0.7537, 0.3634], ["Ge", 0.2443, 0.4944, 0.3608], ["Si", 0.4968, 0.2446, 0.3616], ["Ge", 0.7503, 0.9989, 0.3635], ["Si", 0.5045, 0.754, 0.3603], ["Ge", 0.747, 0.4991, 0.3618], ["Si", 0.1223, 0.125, 0.3166], ["Ge", 0.3778, 0.375, 0.3166], ["Si", 0.1223, 0.625, 0.3166], ["Ge", 0.3778, 0.875, 0.3166], ["Si", 0.6223, 0.125, 0.3166], ["Ge", 0.8778, 0.375, 0.3166], ["Si", 0.6223, 0.625, 0.3166], ["Ge", 0.8778, 0.875, 0.3166], ["Si", 0.0027, 0.0, 0.2714], ["Ge", 0.2472, 0.25, 0.2714], ["Si", 0.0027, 0.5, 0.2714], ["Ge", 0.2472, 0.75, 0.2714], ["Si", 0.5027, 0.0, 0.2714], ["Ge", 0.7472, 0.25, 0.2714], ["Si", 0.5027, 0.5, 0.2714], ["Ge", 0.7472, 0.75, 0.2714], ["Si", 0.1223, 0.375, 0.2261], ["Ge", 0.3778, 0.125, 0.2261], ["Si", 0.1223, 0.875, 0.2261], ["Ge", 0.3778, 0.625, 0.2261], ["Si", 0.6223, 0.375, 0.2261], ["Ge", 0.8778, 0.125, 0.2261], ["Si", 0.6223, 0.875, 0.2261], ["Ge", 0.8778, 0.625, 0.2261], ["Si", 0.0027, 0.25, 0.1809], ["Ge", 0.2472, 0.0, 0.1809], ["Si", 0.0027, 0.75, 0.1809], ["Ge", 0.2472, 0.5, 0.1809], ["Si", 0.5027, 0.25, 0.1809], ["Ge", 0.7472, 0.0, 0.1809], ["Si", 0.5027, 0.75, 0.1809], ["Ge", 0.7472, 0.5, 0.1809], ["Si", 0.1223, 0.125, 0.1357], ["Ge", 0.3778, 0.375, 0.1357], ["Si", 0.1223, 0.625, 0.1357], ["Ge", 0.3778, 0.875, 0.1357], ["Si", 0.6223, 0.125, 0.1357], ["Ge", 0.8778, 0.375, 0.1357], ["Si", 0.6223, 0.625, 0.1357], ["Ge", 0.8778, 0.875, 0.1357], ["Si", 0.0026, 0.0041, 0.0882], ["Ge", 0.2453, 0.2483, 0.0872], ["Si", 0.9999, 0.5, 0.0903], ["Ge", 0.2423, 0.7514, 0.0923], ["Si", 0.5054, 0.0025, 0.0921], ["Ge", 0.7475, 0.2508, 0.0912], ["Si", 0.5017, 0.5014, 0.0903], ["Ge", 0.7475, 0.7507, 0.0889], ["Si", 0.1092, 0.3737, 0.0425], ["Ge", 0.3969, 0.1298, 0.0441], ["Si", 0.1228, 0.872, 0.0436], ["Ge", 0.3681, 0.6237, 0.0487], ["Si", 0.6249, 0.376, 0.0452], ["Ge", 0.8755, 0.1328, 0.0435], ["Si", 0.6218, 0.8819, 0.0456], ["Ge", 0.8856, 0.6319, 0.0431], ["Si", 0.9704, 0.2711, 0.9945], ["Ge", 0.2852, 0.9764, 0.0047], ["Si", 0.0275, 0.7306, 0.9967], ["Ge", 0.227, 0.5145, 0.002], ["Si", 0.5343, 0.2403, 0.997], ["Ge", 0.7387, 0.0171, 0.9977], ["Si", 0.4892, 0.7551, 0.0087], ["Ge", 0.7636, 0.4913, 0.9995], ["Al", 0.8506, 0.7701, 0.5513], ["O", 0.7329, 0.7286, 0.7924], ["Al", 0.0436, 0.2528, 0.7851], ["O", 0.9052, 0.6319, 0.7399], ["O", 0.2524, 0.047, 0.9564], ["Al", 0.9804, 0.4797, 0.845], ["Zr", 0.9414, 0.7857, 0.6408], ["O", 0.6364, 0.2874, 0.6205], ["N", 0.7335, 0.7426, 0.5116], ["Al", 0.0059, 0.4498, 0.6386], ["Al", 0.6622, 0.1354, 0.6087], ["Al", 0.2399, 0.6691, 0.8055], ["Al", 0.4691, 0.8744, 0.9209], ["O", 0.1316, 0.6356, 0.9851], ["Al", 0.8635, 0.7592, 0.8261], ["O", 0.7689, 0.0631, 0.7608], ["O", 0.2698, 0.7546, 0.6842], ["N", 0.5273, 0.1589, 0.7195], ["O", 0.5653, 0.0875, 0.566], ["O", 0.6112, 0.5139, 0.6276], ["Al", 0.6757, 0.1997, 0.7459], ["O", 0.9462, 0.8531, 0.7879], ["O", 0.5768, 0.8333, 0.5937], ["O", 0.4699, 0.3127, 0.9591], ["O", 0.1725, 0.4632, 0.6344], ["O", 0.1314, 0.6067, 0.4648], ["Al", 0.0391, 0.1337, 0.6331], ["O", 0.6612, 0.6039, 0.7127], ["O", 0.1841, 0.0865, 0.6501], ["Al", 0.3058, 0.1338, 0.6174], ["Al", 0.6808, 0.9107, 0.8827], ["Al", 0.6856, 0.3819, 0.6657], ["O", 0.2036, 0.5874, 0.5594], ["Al", 0.6415, 0.7537, 0.6983], ["Zr", 0.9478, 0.0175, 0.74], ["O", 0.7933, 0.2864, 0.5003], ["Al", 0.1767, 0.1529, 0.5431], ["O", 0.5423, 0.4027, 0.6939], ["O", 0.1305, 0.9978, 0.744], ["Al", 0.7076, 0.0775, 0.8176], ["Al", 0.1258, 0.0945, 0.9286], ["O", 0.3449, 0.7704, 0.5875], ["Al", 0.7571, 0.5996, 0.7576], ["O", 0.292, 0.0531, 0.5643], ["O", 0.8106, 0.9667, 0.9505], ["O", 0.985, 0.1219, 0.8103], ["O", 0.7608, 0.2805, 0.7042], ["O", 0.5749, 0.9883, 0.9207], ["Al", 0.336, 0.2192, 0.7742], ["O", 0.7624, 0.8189, 0.6707], ["Al", 0.7817, 0.3853, 0.9164], ["Al", 0.5183, 0.2945, 0.8407], ["Al", 0.9002, 0.0349, 0.5575], ["O", 0.1844, 0.9571, 0.8237], ["Al", 0.5773, 0.3997, 0.5807], ["N", 0.7121, 0.4861, 0.5524], ["O", 0.3818, 0.569, 0.6349], ["O", 0.015, 0.8301, 0.7052], ["O", 0.207, 0.7216, 0.8566], ["Zr", 0.2108, 0.6531, 0.6306], ["O", 0.9404, 0.6274, 0.8348], ["O", 0.1194, 0.6304, 0.7665], ["O", 0.7708, 0.4595, 0.7773], ["O", 0.9234, 0.987, 0.5028], ["O", 0.7795, 0.1414, 0.5675], ["O", 0.9592, 0.4605, 0.5757], ["Al", 0.0819, 0.0573, 0.8473], ["Al", 0.4423, 0.281, 0.6936], ["Al", 0.2055, 0.8693, 0.8709], ["O", 0.5715, 0.6567, 0.984], ["Al", 0.0092, 0.7452, 0.7528], ["Al", 0.8507, 0.4124, 0.5312], ["O", 0.3644, 0.9189, 0.8804], ["O", 0.8666, 0.3656, 0.9701], ["O", 0.585, 0.4453, 0.8418], ["O", 0.8076, 0.688, 0.6016], ["O", 0.4731, 0.9556, 0.5001], ["Al", 0.6282, 0.137, 0.9073], ["N", 0.6432, 0.1167, 0.4716], ["O", 0.0324, 0.1899, 0.9583], ["O", 0.5624, 0.3004, 0.5318], ["O", 0.7218, 0.5228, 0.9412], ["Al", 0.5065, 0.5558, 0.6775], ["O", 0.5068, 0.6947, 0.8223], ["O", 0.4111, 0.5815, 0.727], ["Al", 0.586, 0.8038, 0.7942], ["O", 0.4735, 0.55, 0.9051], ["N", 0.0657, 0.9593, 0.8979], ["Zr", 0.1744, 0.9245, 0.6812], ["N", 0.8538, 0.9033, 0.5892], ["O", 0.6361, 0.1442, 0.9765], ["Zr", 0.4435, 0.9506, 0.5651], ["Al", 0.3878, 0.7477, 0.7255], ["Al", 0.92, 0.3003, 0.6962], ["O", 0.6075, 0.5972, 0.4661], ["O", 0.8254, 0.836, 0.8751], ["O", 0.6597, 0.0218, 0.6473], ["O", 0.5917, 0.7729, 0.907], ["O", 0.3001, 0.7919, 0.7731], ["N", 0.1208, 0.1209, 0.4844], ["Al", 0.7658, 0.5407, 0.6063], ["Al", 0.3793, 0.4545, 0.7613], ["N", 0.6642, 0.2359, 0.806], ["Al", 0.0487, 0.5694, 0.5434], ["Al", 0.7103, 0.8864, 0.6201], ["O", 0.1147, 0.8304, 0.6269], ["Zr", 0.5031, 0.9972, 0.6929], ["O", 0.0353, 0.1043, 0.5752], ["Al", 0.2112, 0.3141, 0.8595], ["O", 0.9898, 0.7101, 0.5417], ["Al", 0.2918, 0.3792, 0.612], ["O", 0.5209, 0.7181, 0.663], ["O", 0.3207, 0.3269, 0.7286], ["O", 0.9702, 0.4786, 0.4971], ["Al", 0.6349, 0.6149, 0.5248], ["Al", 0.6623, 0.177, 0.5266], ["O", 0.4139, 0.0171, 0.6337], ["Al", 0.4528, 0.0184, 0.8424], ["O", 0.2706, 0.4569, 0.9527], ["O", 0.004, 0.4061, 0.7918], ["O", 0.1046, 0.4207, 0.8701], ["O", 0.288, 0.2575, 0.5068], ["O", 0.1986, 0.2579, 0.8018], ["O", 0.3682, 0.07, 0.7949], ["O", 0.493, 0.632, 0.5515], ["O", 0.411, 0.4057, 0.574], ["O", 0.6693, 0.2869, 0.9069], ["O", 0.3717, 0.265, 0.6438], ["Al", 0.4129, 0.3444, 0.5211], ["O", 0.962, 0.7746, 0.954], ["O", 0.3638, 0.3477, 0.8741], ["Al", 0.4826, 0.6988, 0.6072], ["O", 0.9861, 0.2045, 0.7347], ["O", 0.4068, 0.8437, 0.9744], ["O", 0.1611, 0.1707, 0.8796], ["O", 0.8426, 0.4091, 0.8646], ["O", 0.3334, 0.9631, 0.7166], ["O", 0.7456, 0.0661, 0.874], ["O", 0.9828, 0.2767, 0.644], ["O", 0.9684, 0.0324, 0.6726], ["O", 0.4179, 0.4573, 0.4819], ["O", 0.8258, 0.4501, 0.6479], ["Al", 0.3327, 0.6683, 0.5413], ["Al", 0.923, 0.8904, 0.9186], ["Al", 0.4709, 0.5599, 0.8446], ["O", 0.0062, 0.4332, 0.702], ["Al", 0.3964, 0.415, 0.9245], ["Al", 0.5963, 0.6267, 0.9293], ["O", 0.0219, 0.6208, 0.6411], ["O", 0.5009, 0.1532, 0.8682], ["O", 0.2147, 0.2535, 0.5875], ["O", 0.3346, 0.5371, 0.809], ["Al", 0.2651, 0.9534, 0.7728], ["N", 0.5397, 0.8355, 0.7354], ["Al", 0.7266, 0.3839, 0.8222], ["N", 0.5983, 0.9425, 0.8276], ["O", 0.4369, 0.3278, 0.793], ["O", 0.3107, 0.7539, 0.496], ["Al", 0.0094, 0.5137, 0.7498]]}, "definitions": "The barrier for holes is the channel's valence edge less the insulator's, and that for electrons is the insulator's conduction edge less the channel's. By our own rule, the glass's valence edge passes over one filled level for every 20 anions, which in oxides usually puts it 0.2 to 0.7 eV under the highest, and with nitrogen can put it further. Its conduction edge passes over up to as many empty levels that are spread over fewer than ten atoms.", "run_times": ["r²SCAN and HSE06 on the channel's crystal in our DFT code (8 atoms): 40 s on 16 vCPUs (AMD EPYC).", "melt, quench and vibrations of the glass with PET-MAD, 6 runs (124 atoms): 1,903 to 2,320 s each on 4 vCPUs (AMD EPYC).", "r²SCAN relaxation of the glass in our DFT code, 6 runs (124 atoms): 121 to 415 s each on 16 vCPUs (AMD EPYC, Intel Xeon).", "levels of the glass in our DFT code, once with HSE06 and twice with dielectric-dependent PBE0, 6 runs (124 atoms): 159 to 319 s each on 16 vCPUs (AMD EPYC, Intel Xeon).", "melt and quench of the insulator on the channel with PET-MAD, 10 runs (247 atoms): 675 to 2,429 s each on 16 vCPUs (AMD EPYC, Intel Xeon).", "r²SCAN relaxation of the stack in our DFT code, 10 runs (247 atoms): 156 to 357 s each on 16 vCPUs (AMD EPYC, Intel Xeon)."]}